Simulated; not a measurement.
{"formula": "YbAu", "space_group": "Pm-3m", "property": "orbital make-up of the electronic states", "method": {"name": "r²SCAN, with Löwdin's projections of the states", "program": "our DFT code", "known_error": "In our tests on 61 crystals, our DFT code and VASP agreed within 0.05 eV on a centre and 1 point on a share nine times in ten, but another choice of orbitals often changes a share by 10 to 60% of itself, and typically moves a centre by 0.1 eV, or by 0.3 for an early metal's d and 0.7 for a metal's p."}, "notes": ["Our DFT code projects the states on free atoms' orbitals, made orthogonal by Löwdin's method, and our own script averages over energy, so counts and shares are approximate.", "A shell's centre is the mean energy of the middle 80% of its filled states, over all its element's atoms, and its marks are the means around their 10% and 90% points. Its count includes its share of the bonds, so a formally empty shell has one too.", "Energies are from the Fermi level, and states are counted down to −12 eV, or −17 for Yb 5d. A shell may have gaps between its marks, so its centre is a mean and needn't be a level. Weight in a distant band can pull a mark far out, and the centre too.", "Densities of states are of both spins, and are converged to about 5%, except beside narrow peaks and in dips. Those at the Fermi level are averaged over about 0.1 eV, so beside a steep edge they take in its tail.", "The rest of the states lies in shells that aren't named, such as most elements' outer s, or in no orbital, as between the atoms. Most metals' empty p shells aren't projected on, so their neighbours' counts and shares take in part of that weight.", "The d shell of Yb is wide enough to take in part of the neighbours' states, so its weight in the filled states and at the Fermi level can be too high.", "These states are calculated without spin–orbit coupling, which would split Au 5d and Yb 4f.", "The remaining notes are on the crystal's structure and ground state.", "A real form can lie above another if it is made at high pressure or temperature. DFT can also misrank two forms, as r²SCAN puts rutile above anatase, and hcp Co above bcc.", "r²SCAN binds trivalent Yb too weakly, by about 0.6 eV for each Yb atom beyond its usual error, and divalent YbCl₂ by 0.4, in our tests against measurement. It also puts Yb's filled 4f levels too high, which narrows the gap of a compound of divalent Yb or closes it."], "caution": "The crystal's structure or ground state is in some doubt; see the notes after the results.", "values": {"filled_shells": {"Yb 5d": {"electrons_per_atom": 1.9, "centre_eV": -3.11, "lower_mark_eV": -5.8, "upper_mark_eV": -0.4}, "Yb 4f": {"electrons_per_atom": 13.7, "centre_eV": -0.35, "lower_mark_eV": -0.5, "upper_mark_eV": -0.3}, "Au 5d": {"electrons_per_atom": 9.6, "centre_eV": -4.96, "lower_mark_eV": -5.6, "upper_mark_eV": -4.1}}, "states_at_the_fermi_level_per_eV_per_atom": 0.98, "mean_states_per_eV_per_atom_in_ranges_from_the_fermi_level": {"−1.5 to 0 eV": 4.93, "−0.3 to 0 eV": 4.14, "0 to 0.3 eV": 0.88, "0 to 1.5 eV": 0.57}, "shares_at_the_fermi_level_percent": {"Yb 4f": 48, "Yb 5d": 34, "Au 5d": 3, "the rest": 15}, "states_at_the_fermi_level_per_eV_per_atom_of_its_element": {"Yb 5d": 0.66, "Yb 4f": 0.94, "Au 5d": 0.063}}, "structure": {"cell": {"a": 3.562}, "sites": [["Yb", "1a", 0, 0, 0], ["Au", "1b", 0.5, 0.5, 0.5]], "relaxed_in": "r²SCAN", "starting_structure": "a measured one from the Crystallography Open Database"}, "ground_state": {"method": "r²SCAN", "program": "our DFT code", "energy_above_hull_meV_per_atom": 22, "magnetic_order": "none"}, "notes_on_the_results": {"notes": ["Within 1.5 eV of the Fermi level the density of states, per eV and atom and averaged over about 0.1 eV, is highest (30.30) at −0.35 eV. It stays above half of that from −0.42 to −0.23 eV. Within 1.5 eV of the Fermi level it is lowest (0.16) at the lower end of that range.", "The remaining notes are on the crystal's structure and ground state.", "The crystal lies 22 meV per atom above another structure of this formula, one from the Materials Project in space group Pnma.", "Spin–orbit coupling takes the ground state's density of states at the Fermi level from 0.98 to 1.90 per eV per atom. So large a change may come from a sharp peak, and is then unreliable."]}, "run_times": {"this_property": ["Our DFT code, r²SCAN single point with density of states (2 atoms, 10×10×10 k-mesh, 18×18×18 k-mesh for the density of states): 8 s on 4 vCPUs (AMD EPYC)."]}}